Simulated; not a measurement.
{"formula": "PtBi2", "space_group": "Pbca", "property": "surface energy and work function", "of": {"face": "(0 0 1)", "termination": "Bi, with Pt at 0.87 Å beneath it as cut"}, "method": {"name": "r²SCAN+rVV10 on a slab", "program": "dft", "known_error": "In our r²SCAN tests, work functions were 0.2 eV too low on average and up to 0.7 (37 faces of 16 crystals), and five elements' mean surface energies within 21% of measurement; compounds' are untested."}, "notes": ["The surface stress is rough: in our test on one face of a metal, it went from 0.8 to 1.9 N/m with the mesh and the thickness.", "The cut breaks 8.6 Pt–Bi (2.78 Å) bonds per nm², for the two new faces together.", "The slab is bare and stoichiometric. A learned potential (PET-OMat) chose its cut and starting positions, from which r²SCAN+rVV10 relaxed it. A reconstruction may have been missed, and no other thickness was tried.", "The values leave out spin–orbit coupling."], "values": {"surface_energy_J_per_m2": 0.82, "work_function_eV": 4.27, "tensile_surface_stress_averaged_over_directions_N_per_m": -0.1, "outer_atoms_move_out_from_slab_middle_A": {"Bi": -0.09}}, "structure": {"cell": {"a": 6.764, "b": 6.84, "c": 13.428}, "sites": [["Pt", "8c", 0.0028, 0.1651, 0.1295], ["Bi", "8c", 0.1271, 0.5372, 0.1851], ["Bi", "8c", 0.1397, 0.1946, 0.9351]], "relaxed_in": "r²SCAN+rVV10", "starting_structure": "a calculated one from the Materials Project", "slab": {"atoms": 24, "thickness_A": 13.4, "surface_cell": {"a": 6.76, "b": 6.84, "gamma": 90.0}}}, "ground_state": {"method": "r²SCAN+rVV10", "program": "dft", "energy_above_hull_meV_per_atom": 0, "magnetic_order": "none"}, "notes_on_the_results": {"notes": ["Another cut of this face gives 0.87 J/m²."]}, "run_times": {"this_property": ["The learned potential PET-OMat, first guess at the structure, which DFT may not use (24 atoms): 8 s on 4 vCPUs (Intel Xeon).", "The learned potential PET-OMat, screening and relaxations of candidate slabs, 3 runs (at most 112 atoms): from 71 s (1 face) to 6.1 min (14 faces) on 16 vCPUs, summing to 9.0 min.", "r²SCAN+rVV10 relaxation in a fixed cell, 4 runs (cell with vacuum): from 71 s (24 atoms, 36 k-points, 7 steps) to 2.6 min (48 atoms, 18 k-points, 7 steps) on 16 vCPUs (Intel Xeon), summing to 7.0 min.", "r²SCAN+rVV10 single point, 7 runs: from 37 s (24 atoms, 64 k-points, cell with vacuum) to 2.2 min (48 atoms, 40 k-points, cell with vacuum) on 16 vCPUs (Intel Xeon), summing to 9.4 min.", "Together these used 6.8 vCPU-hours.", "These runs were for 4 cuts of its faces together."]}}